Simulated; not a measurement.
{"step": "CH3CH2CH2CH3* → CH3CH2CH2CH2* + H*", "face": "W(110)", "about": "Part of a network of reactions for the thermal atomic layer deposition of W on itself. The slab was cut from the crystal at rev-vdW-DF2's lattice (a = 3.172 Å), and is 6.7 Å thick, with its lowest 50% of atoms held. In rev-vdW-DF2's tests of this slab with Cl, CO and an adatom, a finer k-mesh than the energies' moved an energy of adsorption by up to 0.04 eV (2.1%), a wider cell (where the site was the same) by 0.010 eV (0.5%), and more held layers by 0.02 eV (0.8%), where the percentages are of those energies' mean size.", "method": "Plane-wave PAW DFT in our DFT code. rev-vdW-DF2 made the structures and vibrations, from starts that learned potentials proposed, and r²SCAN+rVV10, optB88-vdW and RPBE are single points on those structures. optB88-vdW is close kin to rev-vdW-DF2, so their agreement shows little, and RPBE has no dispersion, so it binds large fragments too weakly. A star marks what is adsorbed. Each fragment is alone in its cell on a clean face, where a film that grows is crowded and rough. Energies are electronic, with no zero-point energy unless they say so. The slab is W64, with its lowest 32 atoms held, in a cell of 1.14 nm² by 25 Å, with a dipole correction. Its k-mesh is 3×3 for structures and 3×3 for energies, which are extrapolated from a Gaussian smearing of 0.2 eV. Each energy had a search for lower electronic states. rev-vdW-DF2's also tested for a magnet, and the other methods have spin only where it found one. Wavenumbers are with the slab held still, so by the reduced mass the stretch of a bond to one of its atoms is too low, by up to about half where that atom is much the lighter. Reactants and products are each at their lowest found, and apart, from runs that aren't among those timed here. Free molecules and solids were relaxed in rev-vdW-DF2 too, in cells and meshes of their own, and each method has one cutoff for them and the slab. Atoms count as bonded within 1.22 times the sum of their covalent radii plus 0.1 Å, and hollows of different stacking aren't told apart.", "search": "The learned potential PET-MAD began 18 scans and 40 guesses with the bonds half made, and refined the lowest, which it also tried at 24 other places. Another learned potential climbed from 32 copies of the lowest tops. DFT tried 4 of the lowest paths, and a lower one may exist. Moves between sites and conformers are taken to be faster than the step. One calculator jumped between all these structures, which is the likely cause of any warning on its trajectory's energy.", "known_errors": ["Against 15 barriers of small molecules on Ru, Rh, Ir and NiAl, derived from measurements (three are those of functionals that match molecular beams, one of them RPBE), the mean absolute error was 0.41 eV (46% of the mean size) in rev-vdW-DF2, 0.50 (55%) in r²SCAN+rVV10, 0.35 (39%) in optB88-vdW and 0.16 (18%) in RPBE. On average rev-vdW-DF2 put the 7 from the gas 0.56 eV (77%) too low, the 5 splittings on the surface 0.29 eV (31%) too low and the 3 recombinations 0.28 eV (22%) too high. In rev-vdW-DF2, 29 differences between them of over 0.2 eV (0.87 on average) were 58% off, and 86% had the right sign. So rev-vdW-DF2 missed our pass mark (0.2 eV and 25%, with differences under 50% off and 85% right in sign). RPBE met it. Trends between faces are barely tested. No measured case had a halogen, a precursor or a large ligand, or was on Mo or a silicide.", "A random 162 steps were searched again on PET-MAD alone, about three times as hard and from another seed. In rev-vdW-DF2 its top was over 0.1 eV lower (about 14% of a typical barrier) in 24, and that much higher in 11. Only 10 of the lower ones were converged saddles that lead to the products, and those were at most 0.5 eV lower.", "As a test of the program alone, VASP made r²SCAN+rVV10 single points on the same structures for 1099 steps of smaller fragments without spin. Its barriers differed from our DFT code's by a mean 0.004 eV (0.6% of their mean size), and by at most 0.03."], "outcome": "The top is a saddle that was converged on DFT's forces, with a negative curvature along its mode. DFT relaxations from its two sides gave the structures before and after it. Those could stop at 0.05 eV/Å, so either may be a shelf and no true minimum.", "top_above_the_reactants_eV": {"rev-vdW-DF2": 0.66, "r²SCAN+rVV10": 0.64, "optB88-vdW": 0.76, "RPBE": 0.88, "range": "0.24 eV, 33% of their mean size (0.12 eV without RPBE)"}, "top_above_the_free_molecule_eV": {"rev-vdW-DF2": 0.18, "r²SCAN+rVV10": 0.04, "optB88-vdW": 0.21, "RPBE": 1.23, "range": "1.19 eV, 287% of their mean size (0.17 eV without RPBE)", "signs": "agree"}, "reaction_energy_eV": {"rev-vdW-DF2": -0.8, "r²SCAN+rVV10": -1.09, "optB88-vdW": -0.59, "RPBE": -0.5, "range": "0.59 eV, 79% of their mean size (0.50 eV without RPBE)", "signs": "agree"}, "rates": {"about": "By transition-state theory, at kT/h over the highest in free energy of the top and the two sides, with no tunnelling, diffusion or count of equivalent paths. Where two fragments meet, a constant is per site, and is to be multiplied by both coverages. The adsorbate's atoms vibrate harmonically on a rigid slab, with imaginary modes and those under 50 cm⁻¹ raised to that, which understates the entropy of what is loosely bound.", "°C": [200, 300, 400], "forward": {"rev-vdW-DF2_zero_point_change_to_the_top_eV": -0.16, "rev-vdW-DF2_prefactor_over_the_top_at_300_°C_per_s": "1.0e+12", "log10_rate_constant_per_s": {"rev-vdW-DF2": [6.7, 7.6, 8.3], "r²SCAN+rVV10": [6.8, 7.8, 8.4], "optB88-vdW": [5.6, 6.8, 7.6], "RPBE": [4.3, 5.7, 6.7], "range": [2.5, 2.1, 1.7], "range_without_RPBE": [1.2, 1.0, 0.8]}}, "backward": {"rev-vdW-DF2_zero_point_change_to_the_top_eV": -0.01, "rev-vdW-DF2_prefactor_over_the_top_at_300_°C_per_s": "3.5e+13", "log10_rate_constant_per_s": {"rev-vdW-DF2": [-2.1, 0.7, 2.7], "r²SCAN+rVV10": [-4.9, -1.6, 0.7], "optB88-vdW": [-0.8, 1.8, 3.6], "RPBE": [-1.1, 1.5, 3.4], "range": [4.1, 3.4, 2.9], "range_without_RPBE": [4.1, 3.4, 2.9]}}, "from_the_gas": {"about": "Of an ideal gas that is trapped at every collision, and then either leaves or takes this step, on 15 sites a nm².", "collisions_per_site_and_s_at_10_Pa": [11000.0, 9600.0, 8900.0], "log10_chance_per_collision": {"rev-vdW-DF2": [-4.2, -4.0, -3.9], "r²SCAN+rVV10": [-2.8, -2.9, -2.9], "optB88-vdW": [-4.5, -4.3, -4.1], "RPBE": [-15.4, -13.3, -11.8], "range": [12.6, 10.4, 8.9], "range_without_RPBE": [1.7, 1.4, 1.2]}}}, "in_rev-vdW-DF2": {"apart": {"CH3CH2CH2CH3*": "no bond to the slab", "CH3CH2CH2CH2*": "C to 3 W; H to 1 W (×2); C to 1 W", "H*": "H to 3 W"}, "along_the_path": {"before": {"eV_against_the_top_on_the_structures_mesh": -0.66, "parting_C11–H14_Å": 1.11, "bonded": "no bond to the slab"}, "top": {"eV_against_the_top_on_the_structures_mesh": 0.0, "parting_C11–H14_Å": 1.54, "bonded": "C to 1 W; H to 1 W"}, "after": {"eV_against_the_top_on_the_structures_mesh": -1.33, "parting_C11–H14_Å": 2.86, "bonded": "C to 1 W; H to 1 W (×2); C to 3 W; H to 3 W"}}, "at_the_top": {"bonds_to_the_slab_Å": {"C11–W(s)": [2.42], "H14–W(s)": [1.83]}, "own_bonds_Å": {"C1–C5": 1.52, "C5–C8": 1.52, "C8–C11": 1.52}, "bader_charge_e": -0.37, "bader_charges_e": {"C1": 0.03, "C5": 0.05, "C8": 0.05, "C11": -0.23}, "work_function_eV": {"clean": 5.02, "with_it": 4.35}, "d_band_centre_of_the_bonded_atoms_when_clean_eV": 0.0, "largest_move_of_a_slab_atom_Å": 0.12, "wavenumbers_cm-1": "1082i 35 65 100 111 159 194 248 261 319 424 533 650 684 819 843 963 990 1012 1049 1100 1142 1185 1209 1260 1316 1358 1360 1381 1397 1437 1441 1678 2626 2689 2886 2920 2924 2937 2974 2984 3014", "structure_Å": "C1 0.00 0.00 3.80; H2 -0.96 -0.53 3.87; H3 0.66 -0.60 3.15; H4 0.45 0.04 4.80; C5 -0.17 1.40 3.24; H6 -0.71 1.32 2.25; H7 -0.88 2.00 3.85; C8 1.13 2.16 3.07; H9 1.83 1.55 2.43; H10 1.65 2.20 4.05; C11 1.01 3.57 2.52; H12 0.32 4.18 3.12; H13 1.98 4.10 2.53; H14 -0.11 3.46 1.47; W(s) 1.07 3.83 0.11"}}, "notes": ["In RPBE the reactant lies above the free molecule at this structure, so that method's rates here mean little.", "No barrier was sought between the gas and its adsorbed state."], "run_times": ["a search for a fragment's poses with the learned potential PET-MAD (78 atoms): 379 s on 16 vCPUs (AMD EPYC).", "a search for a step's saddles with the learned potential PET-MAD (78 atoms): 680 s on 16 vCPUs (AMD EPYC).", "rev-vdW-DF2 search for a saddle and its ends in our DFT code, with the learned potential PET-MAD choosing the steps, 2 runs (78 atoms): 889 to 5,111 s each on 16 vCPUs (AMD EPYC, Intel Xeon).", "rev-vdW-DF2 relaxation of a slab in our DFT code (64 atoms): 78 s on 16 vCPUs (Intel Xeon).", "rev-vdW-DF2 single point on a slab in our DFT code, with a search for lower electronic states, 3 runs (64 to 78 atoms): 122 to 456 s each on 16 vCPUs (AMD EPYC, Intel Xeon).", "r²SCAN+rVV10 single point on a slab in our DFT code, with a search for lower electronic states, 2 runs (64 to 78 atoms): 151 to 239 s each on 16 vCPUs (AMD EPYC, Intel Xeon).", "optB88-vdW single point on a slab in our DFT code, with a search for lower electronic states, 2 runs (64 to 78 atoms): 45 to 126 s each on 16 vCPUs (AMD EPYC, Intel Xeon).", "RPBE single point on a slab in our DFT code, with a search for lower electronic states, 2 runs (64 to 78 atoms): 29 to 41 s each on 16 vCPUs (AMD EPYC).", "searches for saddles and their ends with a learned potential, and not DFT (78 atoms): 23 s on one shared H100.", "rev-vdW-DF2 force constants of an adsorbate by finite differences in our DFT code, 3 runs (78 atoms): 1,288 to 3,569 s each on 16 vCPUs (AMD EPYC, Intel Xeon)."]}